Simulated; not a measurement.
{"formula": "La2NiRh3As4", "space_group": "P-4m2", "property": "electric field gradients and quadrupole couplings", "method": {"name": "r²SCAN", "program": "our DFT code", "known_error": "In our tests on 74 crystals, 83 quadrupole couplings of various elements lay typically 10% from the measured ones, and within 25% four times in five, though small ones can be far off."}, "notes": ["The gradients are for atoms at rest. Vzz is the tensor's principal value of largest size. A coupling is the size of eQVzz/h, for the isotope's tabulated quadrupole moment Q (Stone, IAEA, INDC(NDS)-0833, 2021). A site's number counts its element's sites in the structure's order.", "The gradient at Ni is less sure than the known error says. In our repeats of gradients over 0.3 × 10²¹ V/m² that passed our other checks, our DFT code's and VASP's sizes differed by over a quarter at 17 of 48 sites of Ni and 12 of 44 of Ir, against 4% of all others."], "caution": "Some of these results are doubtful; see the notes after them.", "structure": {"cell": {"a": 4.351, "c": 9.711}, "sites": [["La", "2g", 0, 0.5, 0.2504], ["Ni", "1a", 0, 0, 0], ["Rh", "1b", 0.5, 0.5, 0], ["Rh", "2g", 0, 0.5, 0.6168], ["As", "1c", 0.5, 0.5, 0.5], ["As", "1d", 0, 0, 0.5], ["As", "2g", 0, 0.5, 0.873]], "relaxed_in": "r²SCAN", "starting_structure": "a calculated one from the Alexandria database"}, "values": {"sites": {"La": {"Vzz_1e21_V_per_m2": -1.23, "asymmetry": 0.05, "isotope": "139La", "quadrupole_coupling_size_MHz": 6.14, "highest_NQR_line_MHz": 1.31}, "Ni": {"Vzz_1e21_V_per_m2": 0.41, "asymmetry": 0.0, "isotope": "61Ni", "quadrupole_coupling_size_MHz": 1.59, "highest_NQR_line_MHz": 0.797}, "Rh1": {"Vzz_1e21_V_per_m2": -0.97, "asymmetry": 0.0}, "Rh2": {"Vzz_1e21_V_per_m2": -3.01, "asymmetry": 0.19}, "As1": {"Vzz_1e21_V_per_m2": -8.88, "asymmetry": 0.0, "Vzz_axis": "along c", "isotope": "75As", "quadrupole_coupling_size_MHz": 66.8, "highest_NQR_line_MHz": 33.4}, "As2": {"Vzz_1e21_V_per_m2": -9.47, "asymmetry": 0.0, "Vzz_axis": "along c", "isotope": "75As", "quadrupole_coupling_size_MHz": 71.2, "highest_NQR_line_MHz": 35.6}, "As3": {"Vzz_1e21_V_per_m2": -0.98, "asymmetry": 0.74, "Vzz_axis": "at right angles to c", "isotope": "75As", "quadrupole_coupling_size_MHz": 7.37, "highest_NQR_line_MHz": 4.01}}}, "ground_state": {"method": "r²SCAN", "program": "our DFT code", "energy_above_hull_meV_per_atom": 34, "magnetic_order": "none"}, "notes_on_the_results": {"notes": ["By Löwdin's projections, As1's p orbital along the axis of Vzz holds 1.27 electrons, and the two across it 1.11 each on average; As2's p orbital along the axis of Vzz holds 1.27 electrons, and the two across it 1.10 each on average; As3's p orbital along the axis of Vzz holds 1.22 electrons, and the two across it 1.24 each on average. These counts move charge from anions to cations, so they compare only between sites with like neighbours, and to about 0.03 electron. In our tests an imbalance of under 0.2 electron followed the gradient poorly.", "At La, Ni, Rh1 and Rh2, a coarser mesh of k-points may change the gradient by up to a quarter, or by 0.04 × 10²¹ V/m² where it is small."]}, "run_times": {"this_property": ["Our DFT code, r²SCAN single point with electric field gradients (10 atoms, 2,028 k-points): 36 s on 16 vCPUs (AMD EPYC).", "Our DFT code, r²SCAN single point with electric field gradients (10 atoms, 1,024 k-points): 84 s on 4 vCPUs (AMD EPYC).", "Our DFT code, r²SCAN single point (10 atoms, 512 k-points): 55 s on 4 vCPUs (AMD EPYC).", "Together these used 19 vCPU-minutes."]}}